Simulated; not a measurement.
{"material": "amorphous SiO₂/largely crystalline HfO₂ with an oxide layer of 75% Al and 25% W", "family": "dipole layers between amorphous silica and largely crystalline hafnia", "design": {"dopant": "W", "codopant": "Al", "share": 75}, "added_cations_1e14_per_cm2": {"Al": 5.44, "W": 1.81}, "method": "Learned potentials made this structure. NEP89 quenched the two films, and PET-MAD relaxed them, and then, with every mass set to 25 u, melted the middle of the stack at 5000 K, held it at 3200 K for 4.5 ps, cooled it to 1400 K in 9 ps and then to 100 K, and relaxed it. r²SCAN at 500 eV (PAW, Γ point, dipole correction) then relaxed it for up to 12 steps, towards 0.12 eV/Å. Atoms tagged 0 stayed where the potentials put them, and those tagged 2 moved as one body. The undoped stacks' and crystalline oxides' values were calculated beforehand in the DFT code, with the same PAW files. A threshold shift is the vacuum step of a blank, which is the same stack with a layer of HfO₂, less this stack's.", "check_against_measurements": "This method missed its check: for six elements, differences between mean shifts were 0.32 V off, where 0.25 was allowed and predicting no change gives 0.44. That supports a large change's direction, and not its size. The other quantities are unchecked. Measured with Al alone, in other stacks: +40 mV for each 10¹⁴/cm² (Suarez-Segovia et al., IEEE Electron Device Letters), and +0.12 V for 0.56 nm of its oxide (Zheng et al., IEEE Transactions on Electron Devices, 2022). No measured shift was compared for W.", "limits": "There is no silicon channel, gate metal or fixed charge, and the layer was put at the interface by hand. The potentials have no explicit long-range electrostatics. PET-MAD's energies favour large dipoles more than r²SCAN's do, so it probably exaggerates differences between layers. The slab's free faces can set its gap. The melt's height is fixed by an assumed volume for each oxide, which the added thickness mostly repeats.", "note": "This is one small glass. Its step scatters from glass to glass by 0.6 to 1.2 V, depending on the layer, so only the mean of many is a prediction. A state's shares are as the DFT code divides it among the atoms, and another division would give other shares.", "zero_of_the_shifts": "The blank only adds HfO₂ to HfO₂, which should shift nothing, yet its vacuum step lies 0.26 ± 0.05 V from that of the stack with no layer, for an unknown cause. So the zero of these shifts is unsure by about that much, and those from the blank were mostly more negative than the measured ones.", "threshold_shift_of_all_cells_V": {"mean": 0.065, "standard_error": 0.077, "cells": 125, "mean_from_the_stack_with_no_layer": 0.329}, "r2SCAN": {"vacuum_step_hafnia_less_silica_eV": -0.785, "slab_gap_eV": 3.525, "highest_filled_state_shares": {"O": 0.95, "Si": 0.0, "Hf": 0.05, "W": 0.0, "Al": 0.0}, "lowest_empty_state_shares": {"O": 0.38, "Si": 0.01, "Hf": 0.04, "W": 0.57, "Al": 0.01}, "threshold_shift_V": -0.61, "largest_force_left_eV_per_angstrom": 0.08, "dopants": {"Al": {"effective_coordination_number": 4.28, "oxygen_bond_angstrom": 1.785, "share_of_its_oxygens_on_Si": 0.3, "share_of_its_oxygens_on_Hf": 0.57}, "W": {"effective_coordination_number": 4.27, "oxygen_bond_angstrom": 1.818, "share_of_its_oxygens_on_Si": 0.11, "share_of_its_oxygens_on_Hf": 0.33}}, "Si_O_Si_bridges": 43, "oxygens_on_one_Si": 10, "O_O_bonds": 0}, "structure_from_the_learned_potentials": {"cell_angstrom": [10.5, 10.5, 29.0], "elements": "O O Si O Si O O O O O Si Si O O O O O O O Si O O Si O O O O O Si O O O O Si O Si O Si O O Si O O O Si O O O Si O Si Si Si Si Si O O O O O O O O O Si Si Si Si O Si O Si O O O Hf O O O O O O O Hf Hf O O O O O Hf Hf O O O O O O Hf Hf O O Hf O Hf O O Hf Hf O Hf Hf O O Hf O Hf O O Hf O O O O O O Hf O Hf O O Hf O O O Hf O Hf Hf O O Hf Hf O W O O O O O Al O W O O O O O Al O O O O Al Al Al Al", "tags": "11101100100001111100010011001010101110101001101101000000001100000111111121221212111222211121221111211111122112211222122221212222112211121122211211111111111111111111111", "positions_angstrom": [[2.295, 3.578, 11.782], [10.172, 4.447, 9.403], [2.467, 0.199, 9.339], [2.556, 7.418, 8.66], [9.717, 2.158, 12.045], [7.934, 9.925, 13.805], [2.048, 0.667, 7.833], [3.734, 3.728, 5.899], [1.39, 9.579, 9.816], [0.396, 8.59, 7.615], [4.088, 7.032, 8.309], [5.14, 9.681, 6.78], [4.251, 5.845, 7.222], [0.718, 1.68, 12.411], [3.489, 1.262, 12.446], [9.329, 4.161, 14.874], [0.206, 7.352, 9.912], [3.369, 5.908, 11.778], [7.866, 5.01, 7.51], [4.957, 4.532, 6.584], [5.914, 10.472, 7.982], [8.219, 10.485, 9.25], [1.022, 4.642, 8.473], [4.654, 8.32, 7.52], [6.752, 1.945, 10.596], [6.271, 9.103, 10.191], [7.579, 8.41, 7.811], [7.849, 2.363, 8.25], [8.988, 8.725, 13.588], [9.134, 9.117, 5.738], [9.412, 8.596, 12.025], [1.551, 3.405, 7.561], [7.555, 4.365, 9.944], [1.189, 8.236, 8.963], [7.264, 6.627, 17.459], [10.29, 7.349, 11.463], [3.885, 9.934, 9.496], [7.139, 3.821, 8.33], [4.627, 3.936, 10.591], [9.204, 5.132, 5.367], [3.185, 4.617, 10.89], [6.347, 9.361, 5.705], [3.873, 10.435, 6.107], [2.261, 4.901, 9.515], [4.442, 0.93, 13.723], [7.524, 7.031, 5.624], [3.891, 8.624, 11.678], [9.384, 1.777, 10.509], [2.306, 0.413, 6.249], [2.253, 1.506, 10.229], [7.704, 5.474, 5.962], [7.001, 9.549, 8.805], [0.225, 5.644, 5.755], [2.143, 3.384, 6.019], [7.676, 8.526, 6.185], [5.615, 3.677, 7.8], [6.231, 4.824, 5.555], [2.024, 1.841, 5.516], [4.808, 7.15, 9.724], [8.649, 1.744, 13.162], [0.423, 7.21, 5.299], [0.58, 5.734, 7.348], [1.295, 9.807, 5.583], [1.266, 4.502, 5.19], [0.193, 8.676, 6.024], [4.687, 8.73, 10.322], [9.119, 4.674, 10.578], [8.004, 1.517, 9.678], [9.139, 6.093, 11.447], [7.486, 0.998, 14.034], [4.53, 2.235, 17.321], [2.213, 1.982, 11.77], [9.109, 6.94, 21.975], [0.28, 7.499, 16.81], [7.359, 9.693, 23.749], [5.612, 8.404, 23.369], [3.019, 7.558, 16.448], [2.114, 4.42, 21.785], [9.43, 7.744, 19.054], [3.863, 2.01, 23.808], [7.528, 5.547, 20.034], [4.556, 9.921, 14.137], [3.789, 3.205, 19.62], [9.116, 3.161, 23.373], [0.361, 0.576, 22.275], [5.617, 4.412, 21.788], [0.365, 2.01, 23.802], [7.531, 1.43, 15.587], [1.871, 5.411, 18.114], [0.394, 10.403, 16.672], [9.11, 8.405, 23.368], [8.877, 9.605, 19.75], [3.856, 9.694, 23.743], [7.36, 7.252, 23.796], [6.095, 0.22, 17.934], [2.268, 0.784, 18.357], [3.723, 5.722, 20.181], [4.142, 8.559, 19.03], [7.361, 5.821, 22.269], [8.228, 5.125, 13.579], [7.371, 0.413, 20.25], [3.931, 0.302, 20.253], [3.481, 6.778, 18.292], [0.431, 2.961, 19.576], [2.343, 9.67, 19.639], [3.858, 7.254, 23.795], [3.861, 4.45, 23.741], [2.086, 4.191, 19.741], [0.096, 4.13, 16.369], [0.357, 9.696, 23.74], [3.86, 5.823, 22.269], [9.173, 4.094, 19.435], [4.99, 5.478, 18.023], [7.365, 2.008, 23.81], [3.862, 0.576, 22.281], [0.363, 4.451, 23.736], [5.405, 4.306, 19.52], [5.615, 9.663, 21.79], [2.112, 6.943, 21.971], [5.616, 3.158, 23.376], [2.114, 1.69, 21.987], [1.478, 2.543, 16.716], [5.611, 6.937, 21.979], [0.33, 0.012, 19.931], [2.109, 9.666, 21.785], [9.113, 4.415, 21.786], [2.114, 3.162, 23.371], [5.614, 1.687, 21.994], [7.403, 1.602, 17.565], [9.723, 5.264, 17.877], [9.112, 1.691, 21.989], [7.363, 0.573, 22.282], [0.264, 5.56, 20.137], [6.959, 5.583, 15.084], [7.101, 8.422, 19.671], [2.11, 8.406, 23.364], [8.866, 0.32, 18.158], [5.621, 9.854, 19.614], [0.36, 5.825, 22.263], [7.366, 4.449, 23.744], [9.105, 9.666, 21.789], [0.263, 1.265, 18.09], [1.442, 7.144, 15.182], [0.362, 7.255, 23.791], [3.164, 1.431, 16.672], [9.37, 2.758, 17.575], [1.7, 7.848, 19.095], [3.549, 10.192, 16.43], [9.481, 3.809, 11.939], [7.149, 3.199, 18.922], [7.828, 6.973, 19.071], [5.559, 7.999, 15.677], [7.138, 7.252, 15.808], [8.268, 8.665, 16.202], [6.851, 4.258, 12.582], [1.05, 7.159, 12.442], [1.286, 5.257, 15.244], [8.224, 7.287, 13.971], [2.872, 7.415, 12.378], [3.623, 1.794, 14.89], [10.338, 8.696, 14.533], [2.975, 7.844, 14.069], [6.003, 1.415, 13.451], [3.951, 8.768, 15.308], [6.172, 3.487, 11.192], [9.998, 9.006, 16.296], [0.387, 6.69, 18.565]]}, "structure_after_r2SCAN": {"cell_angstrom": [10.5, 10.5, 29.0], "elements": "O O Si O Si O O O O O Si Si O O O O O O O Si O O Si O O O O O Si O O O O Si O Si O Si O O Si O O O Si O O O Si O Si Si Si Si Si O O O O O O O O O Si Si Si Si O Si O Si O O O Hf O O O O O O O Hf Hf O O O O O Hf Hf O O O O O O Hf Hf O O Hf O Hf O O Hf Hf O Hf Hf O O Hf O Hf O O Hf O O O O O O Hf O Hf O O Hf O O O Hf O Hf Hf O O Hf Hf O W O O O O O Al O W O O O O O Al O O O O Al Al Al Al", "tags": "11101100100001111100010011001010101110101001101101000000001100000111111121221212111222211121221111211111122112211222122221212222112211121122211211111111111111111111111", "positions_angstrom": [[2.225, 3.562, 11.79], [10.168, 4.41, 9.401], [2.445, 0.207, 9.348], [2.556, 7.418, 8.66], [9.625, 2.14, 12.062], [7.781, 9.872, 13.736], [2.048, 0.667, 7.833], [3.734, 3.728, 5.899], [1.382, 9.573, 9.822], [0.396, 8.59, 7.615], [4.088, 7.032, 8.309], [5.14, 9.681, 6.78], [4.251, 5.845, 7.222], [0.628, 1.668, 12.426], [3.369, 1.201, 12.428], [9.123, 4.115, 14.874], [0.175, 7.352, 9.876], [3.319, 5.89, 11.789], [7.866, 5.01, 7.51], [4.957, 4.532, 6.584], [5.914, 10.472, 7.982], [8.22, 10.479, 9.243], [1.022, 4.642, 8.473], [4.654, 8.32, 7.52], [6.691, 1.9, 10.547], [6.25, 9.108, 10.183], [7.579, 8.41, 7.811], [7.849, 2.363, 8.25], [8.826, 8.662, 13.529], [9.134, 9.117, 5.738], [9.302, 8.547, 11.979], [1.551, 3.405, 7.561], [7.533, 4.332, 9.932], [1.189, 8.236, 8.963], [7.041, 6.546, 17.415], [10.211, 7.322, 11.414], [3.872, 9.956, 9.515], [7.139, 3.821, 8.33], [4.55, 3.893, 10.579], [9.204, 5.132, 5.367], [3.129, 4.596, 10.906], [6.347, 9.361, 5.705], [3.873, 10.435, 6.107], [2.238, 4.91, 9.523], [4.306, 0.881, 13.719], [7.524, 7.031, 5.624], [3.84, 8.581, 11.662], [9.333, 1.793, 10.51], [2.306, 0.413, 6.249], [2.167, 1.514, 10.22], [7.704, 5.474, 5.962], [7.001, 9.549, 8.805], [0.225, 5.644, 5.755], [2.143, 3.384, 6.019], [7.676, 8.526, 6.185], [5.615, 3.677, 7.8], [6.231, 4.824, 5.555], [2.024, 1.841, 5.516], [4.811, 7.147, 9.72], [8.524, 1.692, 13.131], [0.423, 7.21, 5.299], [0.58, 5.734, 7.348], [1.295, 9.807, 5.583], [1.266, 4.502, 5.19], [0.193, 8.676, 6.024], [4.665, 8.729, 10.326], [9.094, 4.63, 10.565], [7.975, 1.507, 9.663], [9.085, 6.064, 11.385], [7.342, 0.945, 13.992], [4.229, 2.172, 17.325], [2.114, 1.966, 11.77], [8.821, 6.863, 21.954], [0.081, 7.469, 16.786], [7.072, 9.615, 23.727], [5.324, 8.326, 23.348], [2.824, 7.497, 16.431], [1.826, 4.343, 21.764], [9.156, 7.684, 19.028], [3.575, 1.933, 23.786], [7.25, 5.491, 20.009], [4.448, 9.878, 14.146], [3.531, 3.156, 19.603], [8.828, 3.084, 23.352], [0.073, 0.499, 22.253], [5.329, 4.334, 21.767], [0.077, 1.933, 23.781], [7.362, 1.354, 15.548], [1.603, 5.346, 18.077], [0.097, 10.405, 16.594], [8.822, 8.327, 23.346], [8.598, 9.543, 19.728], [3.569, 9.617, 23.722], [7.073, 7.175, 23.774], [5.856, 0.163, 17.886], [1.987, 0.693, 18.3], [3.422, 5.663, 20.161], [3.866, 8.512, 19.002], [7.073, 5.744, 22.248], [8.071, 5.086, 13.557], [7.09, 0.342, 20.229], [3.65, 0.244, 20.224], [3.219, 6.722, 18.287], [0.174, 2.912, 19.547], [2.072, 9.607, 19.619], [3.57, 7.177, 23.774], [3.573, 4.372, 23.719], [1.832, 4.136, 19.723], [-0.11, 4.1, 16.369], [0.069, 9.618, 23.718], [3.572, 5.746, 22.248], [8.919, 4.044, 19.401], [4.75, 5.451, 18.032], [7.077, 1.931, 23.788], [3.574, 0.499, 22.26], [0.075, 4.374, 23.715], [5.152, 4.249, 19.504], [5.327, 9.585, 21.769], [1.824, 6.865, 21.95], [5.328, 3.081, 23.354], [1.826, 1.613, 21.965], [1.239, 2.494, 16.67], [5.323, 6.859, 21.957], [0.054, -0.055, 19.902], [1.821, 9.589, 21.764], [8.826, 4.338, 21.764], [1.826, 3.085, 23.35], [5.326, 1.61, 21.972], [7.158, 1.548, 17.528], [9.477, 5.229, 17.851], [8.824, 1.613, 21.968], [7.075, 0.496, 22.261], [-0.008, 5.501, 20.111], [6.74, 5.538, 15.002], [6.815, 8.364, 19.614], [1.822, 8.329, 23.343], [8.606, 0.285, 18.155], [5.345, 9.812, 19.572], [0.072, 5.748, 22.242], [7.078, 4.371, 23.722], [8.817, 9.588, 21.767], [-0.009, 1.208, 18.068], [1.265, 7.12, 15.162], [0.074, 7.178, 23.77], [2.892, 1.369, 16.626], [9.119, 2.726, 17.553], [1.435, 7.779, 19.089], [3.28, 10.129, 16.383], [9.416, 3.792, 11.954], [6.878, 3.141, 18.886], [7.553, 6.913, 19.043], [5.353, 7.936, 15.662], [6.929, 7.187, 15.772], [8.063, 8.593, 16.156], [6.751, 4.182, 12.539], [0.966, 7.122, 12.392], [1.043, 5.243, 15.214], [8.06, 7.233, 13.921], [2.786, 7.398, 12.37], [3.447, 1.729, 14.863], [10.162, 8.634, 14.49], [2.799, 7.855, 14.05], [5.861, 1.374, 13.41], [3.766, 8.739, 15.301], [6.083, 3.41, 11.165], [9.785, 8.954, 16.245], [0.12, 6.638, 18.54]]}, "run_times": ["melt and quench of 2 cells with the learned potential PET-MAD, 64 runs (167 atoms): 2,477 to 5,431 s each on 4 vCPUs (AMD EPYC, Intel Xeon).", "r²SCAN relaxation, 128 runs (167 atoms): 90 to 1,024 s each on 16 vCPUs (AMD EPYC, Intel Xeon).", "HSE06 single point, 4 runs (167 atoms): 403 to 511 s each on 16 vCPUs (AMD EPYC)."]}